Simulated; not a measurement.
{"formula": "MgPt3O8", "space_group": "R-3m", "property": "plasma frequency and Fermi velocity", "method": {"name": "r²SCAN+rVV10", "program": "The DFT code and BoltzTraP2 26.3.1", "known_error": "In our tests on 28 metals, its plasma frequencies missed the measured ones by 13% in the median and were mostly too high, most of all in the magnets Fe and FeSn, at 1.7 and 2.6 times the measured."}, "notes": ["BoltzTraP2 interpolated the bands from 9224 irreducible k-points. The sums over the Fermi surface are at 300 K, without spin–orbit coupling. The plasma frequency is Drude's, unscreened. All electrons are taken to have one mean free path λ, which isn't calculated. Correlations that make electrons heavier are left out."], "caution": "Some of these results are doubtful; see the notes after them.", "structure": {"cell": {"a": 6.172, "c": 12.656}, "sites": [["Mg", "3a", 0, 0, 0], ["Pt", "9e", 0.5, 0, 0], ["O", "6c", 0, 0, 0.2558], ["O", "18h", 0.1576, 0.8424, 0.5924]], "relaxed_in": "r²SCAN+rVV10", "starting_structure": "a calculated one from the Alexandria database"}, "values": {"plasma_frequency_eV": 0.62, "rms_fermi_velocity_1e5_m_per_s": 1.72, "resistivity_times_mean_free_path_1e-16_ohm_m2": 229, "lowest_plasma_frequency_eV": 0.48, "highest_plasma_frequency_eV": 0.68, "resistivity_times_mean_free_path_along_best_axis_1e-16_ohm_m2": 191, "resistivity_times_mean_free_path_along_worst_axis_1e-16_ohm_m2": 385}, "ground_state": {"method": "r²SCAN+rVV10", "program": "dft", "energy_above_hull_meV_per_atom": 155, "magnetic_order": "none"}, "notes_on_the_results": {"notes": ["The plasma frequency is 0.68 eV in the ab plane and 0.48 along c, with a root mean square of 0.62. On their own k-mesh, these sums have 0.058 states per eV and atom at the Fermi level.", "The resistivity times λ is 191 × 10⁻¹⁶ Ω m² in the ab plane and 385 along c, with a harmonic mean of 229.", "In this method it has few carriers, whose number rests on a slight overlap of the bands, so these figures are only rough.", "The remaining notes are on the crystal's structure and ground state.", "The ground state's bands, in r²SCAN+rVV10, touch or overlap only slightly, and that functional can close a real gap."]}, "run_times": {"this_property": ["r²SCAN+rVV10 single point with band energies, 16 runs (12 atoms, 175 k-points): from 4 s (bands at 77 k-points) to 28 s (bands at 1,845 k-points) on 16 vCPUs (AMD EPYC), summing to 4.7 min.", "BoltzTraP2, band interpolation and Boltzmann transport, 4 runs (12 atoms, 3 bands): from 3 s (77 irreducible k-points) to 8 s (1,207 irreducible k-points) on 4 vCPUs (AMD EPYC), summing to 20 s.", "BoltzTraP2, band interpolation and Boltzmann transport, 2 runs (12 atoms, 3 bands): 38 s (3,281 irreducible k-points) and 6.2 min (9,224 irreducible k-points) on 32 vCPUs (AMD EPYC).", "Together these used 4.9 vCPU-hours."]}}